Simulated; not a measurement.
{"formula": "Zr3Cu4Ge2", "space_group": "P-62m", "property": "shifts of the vibrations at Γ with pressure", "method": {"name": "harmonic modes at Γ, from force constants by perturbation theory in r²SCAN, in cells with 2% less and more volume, with the shape and atoms relaxed", "program": "The DFT code, with our own scripts for the modes and their slopes", "known_error": "In our only test on a metal, Sb, the slope was nearly twice the measured one, while in 14 insulators without moments, half of 62 measured slopes, all under 10 cm⁻¹ per GPa, were met within 0.4."}, "notes": ["A Grüneisen parameter is −d ln ν/d ln V, and a slope is that times the frequency over the bulk modulus, both at zero pressure and 0 K.", "In our tests, two codes' Grüneisen parameters differed by up to 0.15 for lines above 170 cm⁻¹, and mostly by up to 0.4 for those from 90 to 150, and none under 90 was compared. For a line near 90 cm⁻¹ that pressure softens fast, they were −5.9 and −4.4.", "In our tests on 20 non-magnetic metals in r²SCAN, 1.5 times the k-points along each axis changed the highest line's Grüneisen parameter by 3% or less in 18, and by 10 and 14% in the other two.", "The k-points can move a metal's low modes far: in our tests a denser mesh raised one by half in one metal, and made a large imaginary one real in another."], "caution": "Some of these results are doubtful; see the notes after them.", "structure": {"cell": {"a": 6.404, "c": 4.007}, "sites": [["Zr", "3f", 0.4081, 0, 0], ["Cu", "1a", 0, 0, 0], ["Cu", "3g", 0.7615, 0, 0.5], ["Ge", "2d", "1/3", "2/3", 0.5]], "relaxed_in": "r²SCAN", "starting_structure": "a calculated one from the Materials Project"}, "values": {"highest_mode_slope_cm-1_per_GPa": 3.1, "highest_mode_gruneisen_parameter": 1.72, "least_gruneisen_parameter_of_modes_from_50_cm-1": 1.4, "modes": [{"frequency_cm-1": 98, "symmetry": "A2″", "allowed_in": "infrared", "gruneisen_parameter": 2.3, "slope_cm-1_per_GPa": 1.6, "kinetic_energy_and_motion": "Cu 62%, Zr 23%"}, {"frequency_cm-1": 129, "symmetry": "E′", "allowed_in": "Raman and infrared", "gruneisen_parameter": 1.4, "slope_cm-1_per_GPa": 1.3, "kinetic_energy_and_motion": "Zr 57%, Ge 22%, Cu 21%"}, {"frequency_cm-1": 132, "symmetry": "E″", "allowed_in": "Raman", "gruneisen_parameter": 2.7, "slope_cm-1_per_GPa": 2.5, "kinetic_energy_and_motion": "Cu 99%"}, {"frequency_cm-1": 136, "symmetry": "E′", "allowed_in": "Raman and infrared", "gruneisen_parameter": 1.9, "slope_cm-1_per_GPa": 1.8, "kinetic_energy_and_motion": "Cu 70%, Ge 28%"}, {"frequency_cm-1": 150, "symmetry": "A1′", "allowed_in": "Raman", "gruneisen_parameter": 1.7, "slope_cm-1_per_GPa": 1.7, "kinetic_energy_and_motion": "Zr 94%"}, {"frequency_cm-1": 150, "symmetry": "A2′", "allowed_in": "neither Raman nor infrared", "gruneisen_parameter": 2.0, "slope_cm-1_per_GPa": 2.0, "kinetic_energy_and_motion": "Cu 98%; stretches Cu–Ge"}, {"frequency_cm-1": 163, "symmetry": "E′", "allowed_in": "Raman and infrared", "gruneisen_parameter": 2.0, "slope_cm-1_per_GPa": 2.2, "kinetic_energy_and_motion": "Cu 58%, Zr 40%"}, {"frequency_cm-1": 174, "symmetry": "E″", "allowed_in": "Raman", "gruneisen_parameter": 1.9, "slope_cm-1_per_GPa": 2.3, "kinetic_energy_and_motion": "Zr 99%"}, {"frequency_cm-1": 197, "symmetry": "A1′", "allowed_in": "Raman", "gruneisen_parameter": 2.48, "slope_cm-1_per_GPa": 3.4, "kinetic_energy_and_motion": "Cu 94%"}, {"frequency_cm-1": 210, "symmetry": "A1″", "allowed_in": "neither Raman nor infrared", "gruneisen_parameter": 1.56, "slope_cm-1_per_GPa": 2.3, "kinetic_energy_and_motion": "Ge 100%"}, {"frequency_cm-1": 216, "symmetry": "E′", "allowed_in": "Raman and infrared", "gruneisen_parameter": 1.76, "slope_cm-1_per_GPa": 2.6, "kinetic_energy_and_motion": "Cu 68%, Zr 25%"}, {"frequency_cm-1": 221, "symmetry": "A2′", "allowed_in": "neither Raman nor infrared", "gruneisen_parameter": 1.7, "slope_cm-1_per_GPa": 2.6, "kinetic_energy_and_motion": "Zr 98%"}, {"frequency_cm-1": 227, "symmetry": "E′", "allowed_in": "Raman and infrared", "gruneisen_parameter": 1.93, "slope_cm-1_per_GPa": 3.0, "kinetic_energy_and_motion": "Ge 65%, Cu 32%; stretches Cu–Ge"}, {"frequency_cm-1": 230, "symmetry": "E′", "allowed_in": "Raman and infrared", "gruneisen_parameter": 1.97, "slope_cm-1_per_GPa": 3.1, "kinetic_energy_and_motion": "Ge 54%, Zr 32%; stretches Cu–Ge"}, {"frequency_cm-1": 231, "symmetry": "A2″", "allowed_in": "infrared", "gruneisen_parameter": 2.04, "slope_cm-1_per_GPa": 3.3, "kinetic_energy_and_motion": "Cu 98%"}, {"frequency_cm-1": 264, "symmetry": "A2″", "allowed_in": "infrared", "gruneisen_parameter": 1.72, "slope_cm-1_per_GPa": 3.1, "kinetic_energy_and_motion": "Ge 62%, Zr 36%"}], "bulk_modulus_GPa": 145, "percent_change_of_axes_for_1_percent_of_volume": {"a": 0.36, "c": 0.28}}, "ground_state": {"method": "r²SCAN", "program": "dft", "energy_above_hull_meV_per_atom": 0, "magnetic_order": "none"}, "notes_on_the_results": {"notes": ["If it's really a metal, free electrons largely hide the infrared lines.", "A separate calculation of its harmonic spectrum, by frozen waves, found no imaginary mode at its own wavevectors."]}, "run_times": {"this_property": ["r²SCAN relaxation in a fixed cell, 7 runs (9 atoms, 768 k-points): from 10 s (3 steps) to 18 s (1 step) on 16 vCPUs (AMD EPYC), summing to 96 s.", "r²SCAN DFPT Γ-point phonons with their ground state, 3 runs (9 atoms, 768 k-points): 17 to 20 min each on 16 vCPUs (AMD EPYC), summing to 56 min.", "Together these used 15 vCPU-hours."]}}